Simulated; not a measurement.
{"subject": "A step of wet etching: the Si–O bond of Si(CH₂NH₂)(OH)₂–OSiH₃, attacked in water by HF₂⁻, with 3 further water molecules", "context": "The cluster is a free molecule that stands for one site of a low-k film or a silane's monolayer, with no lattice to hold it. The etchant is met in buffered and dilute HF. Clusters and etchants are crossed systematically, so this needn't be a workable etch, and one step's rate isn't a film's etch rate.", "cluster_smiles": "NC[Si:1](O)(O)[O:2][SiH3]", "etchant_smiles": "[F-:3].F", "numbered_atoms": "1 is the centre, 2 leaves it, and 3 or an atom like it attacks. Protons on N, O, S and halogens are free to move, so the names are of the starting forms.", "total_charge": -1, "method": {"search": "A learned potential (OrbMol-v2), with a correction for the solvent that we fitted to DFT, searched at random for the complexes, intermediates and saddles, with protons passing directly or by way of the other molecules. It kept only paths on which the named etchant breaks the named bond, though a water may bind the centre too, and which leave the cluster's other bonds whole. So an attack by another of the molecules, on another bond or on a capping group may be faster. Most of that search ran on a quicker network that we taught to copy the potential, which then refined the lowest. All structures are closed shells, so no path by way of radicals, or of the solid's own electrons and holes, was searched.", "structures_and_vibrations": "B3LYP-D4 in PySCF, in a C-PCM continuum of water with SMD's radii (but at least 2 Å for metals), then converged the lowest candidates, followed each saddle downhill to both its ends by relaxations in short steps, and gave the vibrations, by differences of its forces. Its basis is def2-SVP on H to F, and def2-TZVP on heavier atoms without the main groups' f functions, with diffuse functions on N, chalcogens and halogens. Every structure, vibration and energy here is from DFT or beyond. ", "energies": "Final energies are single points by PySCF, in the def2-TZVPD basis with density fitting, in SMD's continuum of water at 25 °C, with SMD18's radii for Br and I and at least 2 Å for each metal. Elements past Kr have def2's scalar-relativistic core potentials, and there is no other relativity, no spin–orbit coupling and no counterpoise correction. The second continuum is C-PCM, with 1.2 times the van der Waals radii (1.32 Å for H, and at least 2.4 Å for metals) and no surface tensions. The values in a vacuum are on the same structures. There most ions with two or more negative charges don't bind their last electrons, which only the basis holds in. CCSD(T) is a composite estimate of its basis limit in a vacuum, with ωB97M-V's solvation energy added: Hartree–Fock in quadruple zeta, MP2's correlation extrapolated from triple and quadruple zeta (both by PySCF), and Psi4's DLPNO-CCSD(T) less its local MP2 in triple zeta, with its normal cut-offs, but for a tight one on pairs and looser ones on triples. The bases are jun-cc-pV(n+d)Z for H, B to F and Al to Cl, cc-pwCVnZ for the d block, and aug-cc-pwCVnZ less its highest diffuse shell for the heavier p block, with core potentials from Cu on. The d block's outer cores and the heavier p block's d shells are correlated, and other cores are frozen. On 14 small reactions of ours, the local approximation was 0.014 eV (0.6% of their mean size) from canonical CCSD(T) on average, and at most 0.04 eV (3%), and bound every complex a little too weakly.", "charges_and_bond_orders": "Charges, Wiberg's bond orders (both in intrinsic atomic orbitals) and frontier levels are ωB97M-V's in SMD. Atoms are numbered by their lines in that point's own structure, and angles are in degrees.", "free_energies": "A free energy adds to each method's energy the zero-point and thermal terms of a rigid rotor and harmonic oscillator, with Grimme's free-rotor entropy for soft modes, at 1 mol/L. Each state is the lowest arrangement that was found for it, with no symmetry number or entropy of conformers, so values are for one bond. Changes of conformer and of hydrogen bonds, the moves of protons away from an intermediate's centre or within the reactants' and products' complexes, and a metal's uptake of water are all taken to be fast.", "barriers_and_rates": "The barrier is the largest rise in free energy along the path, from the separate reactants, their complex, or any intermediate that is reached before that rise's top. B3LYP-D4, with estimated thermal terms, judges which minima off the path are so reached. But where such a minimum seemed deep enough to raise the barrier, and its way in lay within about 30 kJ/mol of that top, ωB97M-V at 25 °C settles it for all methods. Every method's barrier is along the path that is lowest by ωB97M-V, which needn't be its own lowest. Rates are Eyring's, with no tunnelling or recrossing. The continuum is that of pure water at 25 °C at every temperature, which is a rough stand-in for a hot or concentrated bath, and its own entropy is counted in the energy. Bringing molecules together costs a gas's entropy here, so a barrier from the separate reactants probably grows too fast with temperature, by roughly 15 kJ/mol in 100 K, and these rates give no reliable activation energy."}, "known_errors": "These calculations missed their check against measurements, in every method. On 31 measured rates of molecules in water, ωB97M-V's barriers are 13 kJ/mol (17%) off on average, which is over a hundredfold in rate. It orders 49 of 53 clearly different pairs of molecules' rates rightly, but its differences are about as far off as the measured ones are large. Against 19 etch rates of Si, Ge and their compounds, each taken as one site's barrier, it's 27 kJ/mol (30%) off, and orders only 16 of 21 clear pairs rightly, so it doesn't predict selectivities. Its 22 activation energies are 30 kJ/mol (51%) too low on average. No molecule tested an oxidation, fluoride's attack on Si, or any bond of Si or Ge but Si–O, and nothing tested HfO₂, ZrO₂, a low-k film or any III–V compound but AlN. For Si–O bonds, ωB97M-V's barriers are 13 kJ/mol (19%) too high on average for four methylsiloxanes with H₃O⁺ and OH⁻, but 30 (30%) too low against six etch rates of silica. In our own tests, three new searches in place of the one, with an earlier and less thorough way of following them up, moved 102 barriers by 4 kJ/mol (6%) on average, 13 of them by over 10, and by at most 26. Converging and vibrating the structures again in a triple-zeta basis on every atom moved 21 smaller cases' barriers by 1.2 kJ/mol (1.4%) on average, and by at most 4. The forces leave out the grid's response. Adding it, on a finer grid, moved 34 structures' free energies by 0.3 kJ/mol on average (0.4% of a typical barrier), and by at most 3.", "separate_reactants": {"about": "The zero of every level is the cluster alone at 1 mol/L, and the etchant together with its waters at 1 mol/L, each in the continuum. The etchant's waters are arranged as in a further search, for forms with fewer hydrogen bonds, whose softer vibrations lower the free energy. ", "cluster": {"centre": "Si3", "centre's_charge": 1.85, "centre's_neighbours": [{"atoms": "Si3–O6", "group": "O(Si), which leaves", "length_ang": 1.633, "bond_order": 0.72, "charge": -1.02, "hydrogen_bonds_accepted": 0}, {"atoms": "Si3–C2", "group": "CH₂(N)", "length_ang": 1.858, "bond_order": 0.77, "charge": -0.59, "angle_from_the_leaving_atom": 111}, {"atoms": "Si3–O4", "group": "OH", "length_ang": 1.651, "bond_order": 0.74, "charge": -0.92, "hydrogen_bonds_accepted": 0, "angle_from_the_leaving_atom": 104}, {"atoms": "Si3–O5", "group": "OH", "length_ang": 1.643, "bond_order": 0.77, "charge": -0.91, "hydrogen_bonds_accepted": 0, "angle_from_the_leaving_atom": 110}], "highest_filled_eV": -9.323, "lowest_empty_eV": 0.763}, "etchant_with_its_waters": {"molecules": "HF₂⁻ + 3 H₂O", "highest_filled_eV": -11.33, "imaginary_modes_counted_as_real_per_cm": ["52i"]}}, "mechanism": "associative: the centre takes a new group, and the bond breaks afterwards", "lowest_path_found": [{"point": "the reactants' complex", "molecules": "Si₂CH₁₀NO₃⁺ + 2 F⁻ + 3 H₂O", "free_energy_at_25_C_kJ_per_mol": {"ωB97M-V": -6.9, "PBE0-D3(BJ)": -18.0, "r²SCAN-D4": -28.2, "LC-ωPBE-D3(BJ)": -6.4, "ωB97M-V in C-PCM": -8.3}, "energy_without_thermal_terms_by_ωB97M-V_kJ_per_mol": -108.2, "centre": "Si3", "centre's_charge": 1.83, "centre's_neighbours": [{"atoms": "Si3–O6", "group": "O(Si), which leaves", "length_ang": 1.636, "bond_order": 0.72, "charge": -1.02, "hydrogen_bonds_accepted": 0}, {"atoms": "Si3–C2", "group": "CH₂(N)", "length_ang": 1.887, "bond_order": 0.72, "charge": -0.6, "angle_from_the_leaving_atom": 105}, {"atoms": "Si3–O4", "group": "OH", "length_ang": 1.636, "bond_order": 0.77, "charge": -0.93, "hydrogen_bonds_accepted": 1, "angle_from_the_leaving_atom": 111}, {"atoms": "Si3–O5", "group": "OH", "length_ang": 1.625, "bond_order": 0.81, "charge": -0.95, "hydrogen_bonds_accepted": 0, "angle_from_the_leaving_atom": 106}]}, {"point": "saddle 1", "what": "Between the two ends of its descents, Si3–F9 forms.", "unstable_mode_per_cm": "163i", "that_mode_mostly_changes": ["Si3–F9"], "free_energy_at_25_C_kJ_per_mol": {"ωB97M-V": 7.3, "PBE0-D3(BJ)": 8.9, "r²SCAN-D4": -4.6, "LC-ωPBE-D3(BJ)": 11.9, "ωB97M-V in C-PCM": 14.2}, "energy_without_thermal_terms_by_ωB97M-V_kJ_per_mol": -84.5, "centre": "Si3", "centre's_charge": 1.81, "centre's_neighbours": [{"atoms": "Si3–O6", "group": "O(Si), which leaves", "length_ang": 1.674, "bond_order": 0.64, "charge": -1.03, "hydrogen_bonds_accepted": 0}, {"atoms": "Si3–C2", "group": "CH₂(N)", "length_ang": 1.891, "bond_order": 0.72, "charge": -0.58, "angle_from_the_leaving_atom": 98}, {"atoms": "Si3–O4", "group": "OH", "length_ang": 1.658, "bond_order": 0.75, "charge": -0.91, "hydrogen_bonds_accepted": 0, "angle_from_the_leaving_atom": 97}, {"atoms": "Si3–O5", "group": "OH", "length_ang": 1.656, "bond_order": 0.73, "charge": -0.9, "hydrogen_bonds_accepted": 1, "angle_from_the_leaving_atom": 99}, {"atoms": "Si3–F9", "group": "F", "length_ang": 2.244, "bond_order": 0.2, "charge": -0.71, "hydrogen_bonds_accepted": 1, "angle_from_the_leaving_atom": 175}], "other_imaginary_modes_counted_as_real_per_cm": ["14i"]}, {"point": "intermediate 1", "what": "an adduct", "molecules": "Si₂CH₁₀NO₃F + F⁻ + 3 H₂O", "free_energy_at_25_C_kJ_per_mol": {"ωB97M-V": -13.3, "PBE0-D3(BJ)": -11.1, "r²SCAN-D4": -22.8, "LC-ωPBE-D3(BJ)": -10.3, "ωB97M-V in C-PCM": -4.2}, "energy_without_thermal_terms_by_ωB97M-V_kJ_per_mol": -106.7, "centre": "Si3", "centre's_charge": 1.82, "centre's_neighbours": [{"atoms": "Si3–O6", "group": "O(Si), which leaves", "length_ang": 1.783, "bond_order": 0.51, "charge": -1.03, "hydrogen_bonds_accepted": 1}, {"atoms": "Si3–C2", "group": "CH₂(N)", "length_ang": 1.907, "bond_order": 0.69, "charge": -0.59, "angle_from_the_leaving_atom": 93}, {"atoms": "Si3–O4", "group": "OH", "length_ang": 1.686, "bond_order": 0.7, "charge": -0.9, "hydrogen_bonds_accepted": 0, "angle_from_the_leaving_atom": 89}, {"atoms": "Si3–O5", "group": "OH", "length_ang": 1.69, "bond_order": 0.68, "charge": -0.89, "hydrogen_bonds_accepted": 1, "angle_from_the_leaving_atom": 92}, {"atoms": "Si3–F8", "group": "F", "length_ang": 1.745, "bond_order": 0.46, "charge": -0.67, "hydrogen_bonds_accepted": 0, "angle_from_the_leaving_atom": 179}]}, {"point": "saddle 2", "what": "Between the two ends of its descents, Si3–O6 breaks.", "unstable_mode_per_cm": "127i", "that_mode_mostly_changes": ["Si3–O6"], "free_energy_at_25_C_kJ_per_mol": {"ωB97M-V": 35.6, "PBE0-D3(BJ)": 28.3, "r²SCAN-D4": 17.3, "LC-ωPBE-D3(BJ)": 39.7, "ωB97M-V in C-PCM": 35.0}, "energy_without_thermal_terms_by_ωB97M-V_kJ_per_mol": -61.7, "centre": "Si3", "centre's_charge": 1.85, "centre's_neighbours": [{"atoms": "Si3–O6", "group": "O(Si), which leaves", "length_ang": 2.39, "bond_order": 0.2, "charge": -1.06, "hydrogen_bonds_accepted": 2}, {"atoms": "Si3–C2", "group": "CH₂(N)", "length_ang": 1.888, "bond_order": 0.73, "charge": -0.59, "angle_from_the_leaving_atom": 82}, {"atoms": "Si3–O4", "group": "OH", "length_ang": 1.648, "bond_order": 0.76, "charge": -0.89, "hydrogen_bonds_accepted": 0, "angle_from_the_leaving_atom": 84}, {"atoms": "Si3–O5", "group": "OH", "length_ang": 1.638, "bond_order": 0.77, "charge": -0.9, "hydrogen_bonds_accepted": 1, "angle_from_the_leaving_atom": 85}, {"atoms": "Si3–F8", "group": "F", "length_ang": 1.654, "bond_order": 0.55, "charge": -0.62, "hydrogen_bonds_accepted": 0, "angle_from_the_leaving_atom": 178}]}, {"point": "the products' complex", "molecules": "SiCH₆NO₂F + SiH₄O + F⁻ + 3 H₂O", "free_energy_at_25_C_kJ_per_mol": {"ωB97M-V": 8.6, "PBE0-D3(BJ)": -3.4, "r²SCAN-D4": -16.0, "LC-ωPBE-D3(BJ)": 13.4, "ωB97M-V in C-PCM": 9.9}, "energy_without_thermal_terms_by_ωB97M-V_kJ_per_mol": -89.9, "centre": "Si3", "centre's_charge": 1.85, "centre's_neighbours": [{"atoms": "Si3–O6", "group": "OH(Si), which leaves", "length_ang": 3.605, "bond_order": 0, "charge": -0.91, "hydrogen_bonds_accepted": 2}, {"atoms": "Si3–C2", "group": "CH₂(N)", "length_ang": 1.893, "bond_order": 0.7, "charge": -0.61}, {"atoms": "Si3–O4", "group": "O", "length_ang": 1.583, "bond_order": 0.98, "charge": -1.07, "hydrogen_bonds_accepted": 2}, {"atoms": "Si3–O5", "group": "OH", "length_ang": 1.643, "bond_order": 0.75, "charge": -0.95, "hydrogen_bonds_accepted": 0}, {"atoms": "Si3–F8", "group": "F", "length_ang": 1.634, "bond_order": 0.59, "charge": -0.6, "hydrogen_bonds_accepted": 0}]}], "barrier": {"at_25_C_kJ_per_mol": {"ωB97M-V": 48.9, "PBE0-D3(BJ)": 46.3, "r²SCAN-D4": 45.5, "LC-ωPBE-D3(BJ)": 50.0, "ωB97M-V in C-PCM": 43.3}, "range_over_the_methods_kJ_per_mol": 6.7, "that_range_as_percent_of_ωB97M-V's_barrier": 14, "by_ωB97M-V_it_runs": "from intermediate 1 to saddle 2", "its_parts_by_ωB97M-V_kJ_per_mol": {"energy_in_a_vacuum": 10.4, "the_continuum": 34.5, "zero_point_energy": -3.2, "thermal_enthalpy": -3.8, "minus_T_times_entropy": 10.9}, "the_same_rise_by_the_structures'_B3LYP-D4_kJ_per_mol": 37.7}, "rates": [{"celsius": 25, "barrier_by_ωB97M-V_kJ_per_mol": 48.9, "log10_of_the_rate_per_second_with_1_mol_per_L_of_etchant": {"ωB97M-V": 4.2, "PBE0-D3(BJ)": 4.7, "r²SCAN-D4": 4.8, "LC-ωPBE-D3(BJ)": 4.0, "ωB97M-V in C-PCM": 5.2}, "log10_of_the_dilute_rate_constant_from_the_separate_reactants_by_ωB97M-V_L_per_mol_s": 6.6}, {"celsius": 80, "barrier_by_ωB97M-V_kJ_per_mol": 50.7, "log10_of_the_rate_per_second_with_1_mol_per_L_of_etchant": {"ωB97M-V": 5.4, "PBE0-D3(BJ)": 6.0, "r²SCAN-D4": 6.1, "LC-ωPBE-D3(BJ)": 4.9, "ωB97M-V in C-PCM": 5.6}}], "net_reaction": {"about": "That bond's reaction with the neutral reagent, between separate molecules in the continuum with no explicit water, each at 1 mol/L but for water, which is pure. Against eight measured equilibria, ωB97M-V's net reactions are 28 kJ/mol (109%) too favourable for the four in which HF replaces a borate's OH, and 6 (47%) off on average for the rest. Against the NBS tables (Wagman et al., J. Phys. Chem. Ref. Data 11, Suppl. 2, 1982), ωB97M-V in SMD hydrates a lone HF 14 kJ/mol (43%) too weakly, and a water 4 kJ/mol (16%) too strongly, which by itself makes the side with HF too high.", "smiles": "F + NC[Si](O)(O)O[SiH3] >> NC[Si](O)(O)F + O[SiH3]", "free_energy_at_25_C_kJ_per_mol": {"ωB97M-V": -30.9, "PBE0-D3(BJ)": -29.4, "r²SCAN-D4": -33.8, "LC-ωPBE-D3(BJ)": -28.0, "CCSD(T)": -29.2, "ωB97M-V in C-PCM": -27.1}, "energy_without_thermal_terms_by_ωB97M-V_kJ_per_mol": -24.1}, "starts_in_the_search": 10774, "series": ["Si(OH)₂R–OSiH₃, in which what changes is the group R on the centre", "Si(CH₂NH₂)(OH)₂–OSiH₃ with each etchant"], "structures_ang": {"the separate cluster": ["N -1.059 0.632 -1.532", "C 0.267 1.079 -1.071", "Si 1.018 -0.174 0.078", "O 1.185 -1.661 -0.619", "O 2.465 0.431 0.565", "O 0.057 -0.453 1.368", "Si -1.498 -0.588 1.896", "H -1.496 1.349 -2.113", "H -0.977 -0.198 -2.120", "H 0.977 1.313 -1.890", "H 0.149 2.013 -0.495", "H 1.740 -1.738 -1.410", "H 3.045 -0.106 1.126", "H -2.243 -1.572 1.075", "H -2.178 0.728 1.840", "H -1.448 -1.055 3.302"], "the reactants' complex": ["N -1.041 0.102 1.959", "C 0.428 -0.151 1.896", "Si 1.194 -0.021 0.176", "O 0.504 1.216 -0.641", "O 1.118 -1.404 -0.673", "O 2.783 0.269 0.436", "Si 4.318 -0.170 0.031", "F -1.022 -2.112 -1.773", "F -1.341 2.379 0.609", "O -2.632 -1.341 0.147", "O -3.133 1.206 -0.977", "O -1.152 0.323 -2.800", "H -1.596 -0.567 1.369", "H -1.390 0.036 2.921", "H 0.626 -1.150 2.312", "H 0.919 0.579 2.556", "H -0.209 1.767 -0.169", "H 0.253 -1.706 -1.114", "H 5.250 0.720 0.761", "H 4.528 -0.021 -1.430", "H 4.567 -1.580 0.421", "H -1.264 1.063 1.585", "H -2.952 -0.487 -0.223", "H -2.039 -1.696 -0.569", "H -2.525 1.703 -0.372", "H -2.546 0.946 -1.723", "H -1.152 -0.628 -2.516", "H -0.494 0.725 -2.197"], "saddle 1": ["N 0.276 0.357 -1.900", "C 1.343 -0.009 -0.930", "Si 1.293 0.835 0.762", "O 2.216 2.190 1.010", "O -0.096 0.639 1.641", "O 2.279 -0.246 1.575", "Si 2.346 -1.102 2.965", "F -2.114 -0.611 -1.209", "F 0.126 2.407 -0.334", "O -3.351 -1.415 -3.364", "O -2.327 1.662 0.204", "O -1.304 -1.908 0.964", "H 0.510 0.075 -2.857", "H -0.655 -0.076 -1.649", "H 2.317 0.220 -1.389", "H 1.307 -1.096 -0.777", "H 1.794 2.952 0.579", "H -0.913 1.063 1.299", "H 2.203 -0.217 4.152", "H 3.664 -1.779 3.031", "H 1.277 -2.132 3.018", "H 0.138 1.380 -1.853", "H -3.100 -2.343 -3.482", "H -2.882 -1.130 -2.535", "H -2.356 0.831 -0.328", "H -1.507 2.111 -0.119", "H -0.840 -1.164 1.392", "H -1.645 -1.495 0.132"], "intermediate 1": ["N -1.599 -0.222 0.285", "C -0.902 -1.536 0.173", "Si 0.971 -1.539 0.529", "O 1.568 -2.268 1.927", "O 2.020 -0.921 -0.642", "O 0.912 0.019 1.395", "Si 1.344 0.438 2.917", "F 1.048 -3.076 -0.294", "F -1.098 1.235 -1.881", "O -3.031 2.611 -2.971", "O 0.772 2.298 -0.289", "O 0.603 -0.447 -3.056", "H -2.615 -0.330 0.382", "H -1.426 0.379 -0.570", "H -1.373 -2.227 0.889", "H -1.105 -1.927 -0.833", "H 1.739 -3.215 1.823", "H 2.287 -0.007 -0.465", "H 2.786 0.206 3.192", "H 1.083 1.895 3.062", "H 0.546 -0.269 3.952", "H -1.253 0.299 1.099", "H -3.031 3.469 -2.523", "H -2.287 2.105 -2.547", "H 0.839 1.548 0.339", "H 0.098 1.984 -0.938", "H -0.053 0.185 -2.673", "H 1.156 -0.689 -2.284"], "saddle 2": ["N -1.552 0.658 0.331", "C -1.772 -0.803 0.494", "Si -0.225 -1.866 0.293", "O 0.340 -2.703 1.595", "O 0.797 -1.503 -0.935", "O 0.780 0.003 1.395", "Si 1.132 0.326 2.935", "F -0.948 -3.174 -0.414", "F -1.447 1.427 -2.182", "O 0.831 2.626 -2.046", "O -0.654 -0.822 -3.299", "O 2.278 0.726 -0.630", "H -1.502 0.954 -0.690", "H -0.639 0.866 0.791", "H -2.175 -0.983 1.502", "H -2.535 -1.126 -0.228", "H 0.838 -2.202 2.258", "H 1.390 -0.707 -0.881", "H 2.379 1.133 3.083", "H 0.044 1.069 3.642", "H 1.348 -0.941 3.711", "H -2.294 1.208 0.775", "H -0.062 2.182 -2.149", "H 1.166 2.738 -2.948", "H -0.986 0.035 -2.926", "H -0.104 -1.176 -2.573", "H 1.796 1.424 -1.135", "H 1.778 0.630 0.230"], "the products' complex": ["N -0.516 -0.913 -2.364", "C -0.894 -2.125 -1.579", "Si -0.602 -1.974 0.285", "O 0.750 -1.233 0.643", "O -1.946 -1.398 1.033", "O 0.733 1.081 1.654", "Si 1.548 1.412 3.047", "F -0.595 -3.540 0.753", "F -1.552 1.363 -1.586", "O -1.987 1.287 0.975", "O 0.859 2.257 -0.906", "O 2.143 -0.216 -1.434", "H -0.705 -1.047 -3.364", "H 0.498 -0.709 -2.261", "H -1.954 -2.341 -1.779", "H -0.310 -2.972 -1.972", "H 0.749 0.114 1.269", "H -2.038 -0.405 1.063", "H 1.050 0.582 4.175", "H 3.006 1.163 2.895", "H 1.329 2.844 3.360", "H -1.022 -0.025 -2.056", "H -1.876 1.369 -0.014", "H -1.075 1.389 1.321", "H 0.868 1.989 0.037", "H -0.042 1.981 -1.214", "H 1.744 -0.646 -0.630", "H 1.836 0.714 -1.353"]}, "run_times": ["search by a learned potential (OrbMol-v2) plus a model of solvation (28 atoms): 670 s on 32 vCPUs (AMD EPYC).", "convergence of saddles, with the descents to their ends, by B3LYP-D4 in C-PCM water, in PySCF, 2 runs (28 atoms): 490 to 523 s each on 8 vCPUs (AMD EPYC).", "relaxation of the lowest candidates by B3LYP-D4 in C-PCM water, in PySCF, 3 runs (28 atoms): 303 to 456 s each on 8 vCPUs (AMD EPYC).", "vibrations by B3LYP-D4 in C-PCM water, in PySCF, 7 runs (16 to 28 atoms): 150 to 1,204 s each on 16 vCPUs (AMD EPYC, Intel Xeon).", "def2-TZVPD single points in PySCF, in four functionals in SMD water, and in ωB97M-V also in C-PCM and a vacuum, 13 runs (2 to 28 atoms): 11 to 1,292 s each on 4 vCPUs (AMD EPYC, Intel Xeon).", "search by a learned potential (OrbMol-v2) plus a model of solvation, 8 runs (12 to 16 atoms): 43 to 333 s each on 16 vCPUs (AMD EPYC, Intel Xeon).", "relaxation of the lowest candidates by B3LYP-D4 in C-PCM water, in PySCF, 10 runs (2 to 16 atoms): 12 to 267 s each on 4 vCPUs (AMD EPYC, Intel Xeon).", "vibrations by B3LYP-D4 in C-PCM water, in PySCF, 7 runs (2 to 12 atoms): 7 to 210 s each on 4 vCPUs (AMD EPYC, Intel Xeon).", "search by a learned potential (OrbMol-v2) plus a model of solvation, 2 runs (2 to 6 atoms): 11 to 18 s each on 4 vCPUs (AMD EPYC)."]}